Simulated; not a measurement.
{"subject": "Diffusion of one Ga adatom on bare tetragonal W₂N(001), of the β-Mo₂N type", "series": ["Adatoms on bare tetragonal W₂N(001), of the β-Mo₂N type, in which the adatom changes", "Ga adatoms on bare faces of compounds and semiconductors, in which the substrate changes"], "substrate": "The cell has W₆₄N₃₂ and one adatom, in 12.10 × 12.10 Å at 90°, and is 21.8 Å high. The slab was cut from the bulk crystal, with 4 atomic layers. The lowest 2 are held at the bulk's places. The best arrangements from annealing with the learned potential PET-MAD-S were at most 0.01 eV lower in DFT. Its lattice constants are r²SCAN+rVV10's. This ordered crystal is a model of the cubic phase, whose N atoms are disordered. So a structure in which the slab's atoms have moved far can count some of that gain as binding. The clean slab was relaxed in each semilocal method, also from one random shake, which found nothing lower by over 0.02 eV.", "method": {"rev-vdW-DF2": "Plane-wave PAW in the DFT code, with a cutoff of 510 eV (the middle of a smooth one), 3 × 3 k-points centred on Γ, Gaussian smearing of 0.15 eV extrapolated to zero, and a dipole correction. Sites and saddles were run without spin, unless a test of each found a lower magnetic state. Each site and saddle is converged to 0.03 eV/Å on DFT's own forces, and each saddle's DFT curvature along its path is negative or nearly zero, unless a doubt says otherwise. Forces had an SCF tolerance of 1e-6 eV an atom, which is looser than the default. Each energy had the default, and the program's search for lower electronic states. In a magnetic slab that search keeps the order of the slab's moments.", "r²SCAN+rVV10": "Converged in the same way in the same cell, with a cutoff of 510 eV. Its points began at rev-vdW-DF2's, and it had no search of its own for other sites or paths.", "RPBE": "Converged in the same way in the same cell, with a cutoff of 510 eV. Its points began at rev-vdW-DF2's, and it had no search of its own for other sites or paths.", "search": "The learned potential PET-MAD-S v1.6.0 and then PET-OMAD-S v1.0.0, corrected to this case's 19 rev-vdW-DF2 points, proposed the structures. From 9 unlike places it found 2 sites and traced 1 path between sites. Exchange with the surface's atoms isn't covered. Every energy here is DFT's, but which sites a saddle joins, and the stability of each point in other directions, rest on that corrected potential.", "left_out": "The energies have no zero-point or thermal part, and no spin–orbit coupling. The cell is neutral, and the surface has no defects but those named."}, "known_errors": ["Against 87 measured barriers on flat faces, mostly of metals, r²SCAN+rVV10's median error is 26% (0.08 eV), more often too high than too low, which misses our mark of 20%. Between cases that share an adatom or a substrate and differ by over 0.1 eV, it has the right order in 169 of 186 pairs, with a mean error of 47% of the mean difference. The measurements have errors too, and those of different laboratories sometimes differ severalfold. Only 9 of them aren't on metals (Ge(001), Si(001), TiO2(110), graphene), and there the median error is 31% (0.09 eV), or 26% in PBEsol.", "Against 26 measured adsorption energies of metal atoms, nearly all on metals, r²SCAN+rVV10's median error is 26% (0.53 eV; always guessing the measured median gives 15%), and it binds too strongly in 21. That misses our mark of 10%.", "A harder search from other starts, begun on another potential, was made for 19 random cases of this sort (4 slower ones, on the less symmetric faces above all, had not ended, and may do worse). It changed 1 of 18 barriers by over 0.03 eV (+0.12 eV), and 3 more had a value in only one of the searches. Rearranged structures are only met by chance, and it met one over 0.1 eV below the usual search's lowest in 4 of those cases. In one its lowest site was 0.1 eV (3%) lower.", "Thicker or wider slabs of this sort weren't tried with an adatom."], "meanings": "An adsorption energy is from the clean slab and the free atom, and is negative where the atom binds. A barrier for hopping is the highest saddle on the lowest route that was found from the adatom's lowest site to a copy of it, less that site's energy. A structure counts as rearranged, and not as a site, if an atom of the slab has left its place, or if the adatom lies over 2 Å below where it would touch the slab from above (by covalent radii).", "doubts": ["Some of these results are doubtful; see the notes after them."], "energies_eV": {"barrier for hopping, in the easiest direction": {"rev-vdW-DF2": 0.898, "r²SCAN+rVV10": 1.011, "RPBE": 0.84}, "adsorption energy": {"rev-vdW-DF2": -3.689, "r²SCAN+rVV10": -4.134, "RPBE": -3.09}}, "agreement_between_methods": ["The barrier for hopping spans 0.171 eV among these 3 methods, or 19% of their mean size.", "The adsorption energy spans 1.044 eV among these 3 methods, or 29% of their mean size.", "They agree on the sign of each energy that more than one of them gives."], "rates_per_second": {"about": "At 25, 100, 250 and 400 °C, for crossing one copy of that saddle from the site that its barrier counts from, by transition-state theory with no tunnelling or recrossing. Every method takes rev-vdW-DF2's prefactors, which treat the adatom alone, on a held slab, as a quantum harmonic oscillator. The prefactors haven't been checked against measurements, and an error of 0.1 eV in a barrier changes a rate 49-fold at 25 °C and 5.6-fold at 400 °C.", "hopping, in the easiest direction": {"prefactor": "6.0e12, 6.0e12, 5.9e12, 5.9e12 (from vibrations of 3.8, 4.6 and 4.6 THz at the site, and 3.0 and 4.6 THz across the saddle)", "rev-vdW-DF2": "4.0e-3, 4.4e0, 1.3e4, 1.1e6", "r²SCAN+rVV10": "4.9e-5, 1.3e-1, 1.1e3, 1.6e5", "RPBE": "3.8e-2, 2.7e1, 4.8e4, 3.0e6", "fastest_over_slowest": "7.8e2, 2.0e2, 44, 19"}}, "routes_in_rev-vdW-DF2": {"barrier for hopping, in the easiest direction": "Routes of this height span the whole plane. On the corrected potential one of them has 2 moves, of 3.0 and 3.0 Å, and advances by (-3.0, -3.0) Å."}, "sites_and_saddles_in_rev-vdW-DF2": {"lowest site": {"nearest_neighbours_A": "2 W at 2.66, 2 W at 2.71", "height_over_the_clean_slab's_outermost_atom_A": 1.39, "most_displaced_atom_of_the_slab": "N, by 0.09 Å", "adatom's_Bader_charge_e": -0.14, "adatom's_Hirshfeld_moment_muB": 0.0, "change_in_the_work_function_eV": 0.15, "atoms_around_the_adatom_A": "Ga 0.00 0.00 0.00; W -1.50 1.50 -1.62; W 1.50 -1.50 -1.62; W 1.49 1.49 -1.70; W -1.49 -1.49 -1.70; W 0.00 0.00 -3.41; N -0.01 3.08 -1.46; N 3.08 -0.01 -1.46; N 0.01 -3.08 -1.45; N -3.08 0.01 -1.46"}, "saddle of the hop": {"energy_over_the_lowest_site_eV": 0.898, "nearest_neighbours_A": "1 N at 2.29, 2 W at 2.71", "height_over_the_clean_slab's_outermost_atom_A": 1.85, "most_displaced_atom_of_the_slab": "N, by 0.23 Å", "adatom's_Bader_charge_e": 0.11, "adatom's_Hirshfeld_moment_muB": 0.0, "change_in_the_work_function_eV": 0.01, "adatom's_rough_share_of_the_motion_along_the_path": 0.93, "atoms_around_the_adatom_A": "Ga 0.00 0.00 0.00; N -0.99 0.04 -2.07; W 0.55 -1.50 -2.18; W 0.64 1.64 -2.07; W -2.52 -1.54 -2.10; W -2.47 1.53 -2.20; N 2.09 -3.01 -1.85; N 2.12 3.10 -1.80"}, "other site 1": {"energy_over_the_lowest_site_eV": 0.785, "nearest_neighbours_A": "1 N at 2.11, 2 W at 2.95, 2 W at 2.97", "height_over_the_clean_slab's_outermost_atom_A": 1.72, "most_displaced_atom_of_the_slab": "N, by 0.39 Å", "adatom's_Bader_charge_e": 0.09, "adatom's_Hirshfeld_moment_muB": 0.0, "change_in_the_work_function_eV": 0.04, "atoms_around_the_adatom_A": "Ga 0.00 0.00 0.00; N 0.00 0.00 -2.11; W 1.57 1.57 -1.94; W -1.57 -1.57 -1.94; W -1.50 1.50 -2.07; W 1.51 -1.51 -2.07; W 0.00 0.00 -4.13"}}, "clean_surface": {"work_function_eV": {"rev-vdW-DF2": 4.22, "r²SCAN+rVV10": 3.87, "RPBE": 3.7}, "top_layer's_d_band_centre_from_the_Fermi_level_eV": {"rev-vdW-DF2": {"W": -0.22}}, "largest_Hirshfeld_moment_of_an_atom_muB": {"rev-vdW-DF2": 0.0, "r²SCAN+rVV10": 0.42, "RPBE": 0.0}}, "free_atom": {"moment_muB": {"rev-vdW-DF2": 1.0, "r²SCAN+rVV10": 1.0, "RPBE": 1.0}}, "notes_on_the_results": {"doubts": ["The clean slab is magnetic in r²SCAN+rVV10 (up to 0.42 μB on an atom), but not in rev-vdW-DF2 and RPBE. That magnetism may be an error of the functional, which its values then carry."]}, "run_times": ["r²SCAN+rVV10 relaxation of a clean slab (96 atoms): 4,241 s on 16 vCPUs (AMD EPYC).", "rev-vdW-DF2 relaxation of a clean slab, 2 runs (96 atoms): 83 to 609 s each on 16 vCPUs (AMD EPYC).", "search for sites and paths on the learned potential PET-MAD-S v1.6.0 (97 atoms): 155 s on 8 vCPUs (Intel Xeon).", "rev-vdW-DF2 single points that steer the search in the DFT code, 2 runs (97 atoms): 21 s each on one H100.", "search for sites and paths on the learned potential PET-OMAD-S v1.0.0, corrected to the DFT points so far, 2 runs (97 atoms): 196 to 199 s each on 8 vCPUs (AMD EPYC).", "rev-vdW-DF2 points that settle a minimum, and its search for lower states, in the DFT code, 2 runs (97 atoms): 43 to 60 s each on one H100.", "rev-vdW-DF2 points that settle a saddle, and its search for lower states, in the DFT code (97 atoms): 72 s on one H100.", "rev-vdW-DF2 single point of a clean slab, with the search for lower states, in the DFT code (96 atoms): 494 s on 16 vCPUs (AMD EPYC).", "rev-vdW-DF2 states of a free atom in the DFT code (1 atoms): 200 s on 8 vCPUs (AMD EPYC).", "rev-vdW-DF2 single points for the adatom's vibrations in the DFT code, 2 runs (97 atoms): 30 to 31 s each on one H100.", "r²SCAN+rVV10 single point of a clean slab, with the search for lower states, in the DFT code (96 atoms): 2,862 s on 16 vCPUs (AMD EPYC).", "r²SCAN+rVV10 states of a free atom in the DFT code (1 atoms): 92 s on 8 vCPUs (AMD EPYC).", "r²SCAN+rVV10 points that settle a minimum, and its search for lower states, in the DFT code (97 atoms): 132 s on one H100.", "r²SCAN+rVV10 points that settle a saddle, and its search for lower states, in the DFT code (97 atoms): 199 s on one H100.", "RPBE relaxation of a clean slab, 2 runs (96 atoms): 103 to 472 s each on 16 vCPUs (AMD EPYC).", "RPBE single point of a clean slab, with the search for lower states, in the DFT code (96 atoms): 574 s on 16 vCPUs (AMD EPYC).", "RPBE states of a free atom in the DFT code (1 atoms): 120 s on 8 vCPUs (Intel Xeon).", "RPBE points that settle a minimum, and its search for lower states, in the DFT code (97 atoms): 39 s on one H100.", "RPBE points that settle a saddle, and its search for lower states, in the DFT code (97 atoms): 84 s on one H100."]}